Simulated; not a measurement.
{"formula": "Sc4In3Al", "space_group": "P4/mmm", "property": "electric field gradients and quadrupole couplings", "method": {"name": "r²SCAN", "program": "dft", "known_error": "In our tests on 74 crystals, none a known magnet or with a U, 83 quadrupole couplings lay typically 10% from the measured ones, but small ones can be far off, and in four salts with nearly degenerate d orbitals Fe's Mössbauer splittings were mostly 1.6 to 3 times too large."}, "notes": ["The gradients are for atoms at rest. Vzz is the tensor's principal value of largest size. A coupling is the size of eQVzz/h, for the isotope's tabulated quadrupole moment Q (Stone, IAEA, INDC(NDS)-0833, 2021). A site's number counts its element's sites in the structure's order.", "Spin–orbit coupling is left out, which can move the gradients at and beside In. In our tests it moved some heavy elements' by next to nothing, and Bi's in Bi₂Se₃ by over half.", "The gradients are those of the magnetic state, whose order, uneven filling of the orbitals or slight distortion can give a site a gradient or an asymmetry that the structure's symmetry forbids. Where it makes a site's atoms differ, the largest is given. An NQR line leaves out the hyperfine field of that order, which would split it.", "The remaining notes are on the crystal's structure and ground state.", "r²SCAN can give a metal moments that are too large, or that the real one lacks, and can choose the wrong order."], "caution": "The crystal's structure or ground state is in some doubt; see the notes after the results.", "values": {"sites": {"Sc1": {"Vzz_1e21_V_per_m2": 1.29, "asymmetry": 0.0, "isotope": "45Sc", "quadrupole_coupling_size_MHz": 6.86, "highest_NQR_line_MHz": 1.47}, "Sc2": {"Vzz_1e21_V_per_m2": 0.51, "asymmetry": 0.0, "isotope": "45Sc", "quadrupole_coupling_size_MHz": 2.7, "highest_NQR_line_MHz": 0.579}, "In1": {"Vzz_1e21_V_per_m2": -13.9, "asymmetry": 0.0, "isotope": "115In", "quadrupole_coupling_size_MHz": 260, "highest_NQR_line_MHz": 43.3}, "In2": {"Vzz_1e21_V_per_m2": -12.9, "asymmetry": 0.0, "isotope": "115In", "quadrupole_coupling_size_MHz": 240, "highest_NQR_line_MHz": 40.0}, "Al": {"Vzz_1e21_V_per_m2": -2.56, "asymmetry": 0.0, "Vzz_axis": "along c", "isotope": "27Al", "quadrupole_coupling_size_MHz": 9.06, "highest_NQR_line_MHz": 2.72}}}, "structure": {"cell": {"a": 3.157, "c": 17.278}, "sites": [["Sc", "2g", 0, 0, 0.128], ["Sc", "2g", 0, 0, 0.3845], ["In", "1c", 0.5, 0.5, 0], ["In", "2h", 0.5, 0.5, 0.2551], ["Al", "1d", 0.5, 0.5, 0.5]], "relaxed_in": "r²SCAN", "starting_structure": "a calculated one from the Alexandria database"}, "ground_state": {"method": "r²SCAN", "program": "dft", "energy_above_hull_meV_per_atom": 6, "magnetic_order": "antiferromagnetic", "kind_of_order_is_decided_in_this_method": false}, "notes_on_the_results": {"notes": ["By Löwdin's projections, Al's p orbital along the axis of Vzz holds 1.02 electrons, and the two across it 0.78 each on average. These counts move charge from anions to cations, so they compare only between sites with like neighbours, and to about 0.03 electron. In our tests such counts followed large changes of a gradient, but not always those of about 10%.", "At Sc1, Sc2, In1 and In2, a coarser mesh of k-points may change the gradient by up to a quarter, or by 0.04 × 10²¹ V/m² where it is small.", "The remaining notes are on the crystal's structure and ground state.", "The magnetic order is undecided, since the lowest states are too close to rank with confidence."]}, "run_times": {"this_property": ["r²SCAN single point with electric field gradients, 2 runs (8 atoms, spin-polarised): 49 s (1,176 k-points) and 86 s (2,352 k-points) on 16 vCPUs (AMD EPYC).", "r²SCAN single point (8 atoms, 484 k-points, spin-polarised): 80 s on 4 vCPUs (AMD EPYC).", "Together these used 41 vCPU-minutes."]}}